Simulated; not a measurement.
{"formula": "ScZr", "space_group": "Pnma", "property": "Bader charges", "method": {"name": "r²SCAN, with Bader's analysis of the density", "program": "our DFT code", "known_error": "In our tests on over 100 crystals, our DFT code's and VASP's mean charges of an element differed by 0.01 e in the median, and by about 0.3 e at most, in perchlorates, where our DFT code's match a calculation with all the electrons."}, "notes": ["A Bader charge is not an oxidation state: in a salt it's usually smaller, and in an alloy it also counts how the atoms share the space.", "Our own script averages the atoms' charges, and gives any maximum of the density on a bond between two like atoms of a non-metal or metalloid to those atoms.", "Electrons between the atoms, as in an electride, count as an atom's unless the density has a maximum there."], "values": {"mean_charges_e": {"Sc": 1.09, "Zr": -1.09}, "mean_basin_volumes_Å3": {"Sc": 14.8, "Zr": 33.0}}, "structure": {"cell": {"a": 5.688, "b": 5.126, "c": 6.546}, "sites": [["Sc", "4c", 0.0833, 0.25, 0.124], ["Zr", "4c", 0.0831, 0.25, 0.6264]], "relaxed_in": "r²SCAN", "starting_structure": "a calculated one from the Open Quantum Materials Database"}, "ground_state": {"method": "r²SCAN", "program": "our DFT code", "energy_above_hull_meV_per_atom": 16, "magnetic_order": "none"}, "run_times": {"this_property": ["Our DFT code, r²SCAN single point with Bader charges (8 atoms, 480 k-points): 33 s on 4 vCPUs (AMD EPYC)."]}}